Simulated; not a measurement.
{"formula": "Si", "space_group": "Fd-3m", "property": "a dopant's or impurity's charge states, levels and formation energy", "of": {"defect": "Fe on Si's site"}, "series": ["Guests on Si's site in Si (Fd-3m)", "Fe on Si's site in different crystals"], "results": {"r²SCAN": {"method": {"name": "r²SCAN supercell at one k-point, searched from several starting structures in PBEsol, with more supplied afterwards, corrected for its size, and set against HSE06's band edges, with the energies of the states that are stable or nearly so from a larger supercell of 128 atoms at four k-points", "program": "VASP 6.6.1 for the supercells and the alignment of the band edges, and our DFT code for the host's permittivities, gap in HSE06 and competing phases, with our own scripts for the search, the relaxations and the size correction", "known_error": "As it's run here, against 45 measured levels of 3d metals on a site (19 in Si or Ge), this method was 0.21 eV off on average, or 17% of the gap (101% at worst), and mostly too high, where guessing mid-gap is 24% off. Any that it didn't find in the gap (8) count as at its edge. That missed our pass mark, since it often mistook the change from one guest to another. As it's run here, 30 levels of 3d metals were 0.19 eV from measured ones on average, or 22% of their mean depth, and mostly too high. Any that it didn't find in the gap (1) count as at its edge. The tests of the method as it's run here weren't blind: the calculation, and our rules for which values count, were refined after results on those cases had been seen, though nothing was fitted to them. With earlier builds and no larger supercell, a blind test passed our mark on 28 levels of Ti to Cu, nearly all in tetrahedral semiconductors, whose depths were 0.18 eV from measured ones on average (21% of the mean depth), though both in gaps of over 3.5 eV were 0.8 eV too high. Formation energies were checked only for 8 interstitial 3d metals in Si, and were 0.43 eV (16%) from measured ones on average, and mostly too low.", "formation_energies": "They are VASP's, all lowered by 0.01 eV, which is our DFT code's difference from it on single points at a charge of 0, each with its own elements. That is because VASP's PAW files here are lighter."}, "values": {"host_band_gap_in_HSE06_eV": 1.14, "stable_charges": [1, 0, -1], "transition_levels": [{"charges": "+1/0", "above_valence_band_eV": 0.3, "below_conduction_band_eV": 0.84}, {"charges": "0/-1", "above_valence_band_eV": 0.71, "below_conduction_band_eV": 0.43}], "formation_energy_with_fermi_level_at_valence_band_top_eV": {"+1": 3.13, "0": 3.43, "-1": 4.14, "-2": 5.5}, "formation_energy_with_fermi_level_in_mid_gap_eV": 3.43, "growth_for_these_energies": {"favours_the_defect": "most", "chemical_potentials_from_elements_at_0_K_eV": {"Fe": -0.84, "Si": 0.0}, "in_equilibrium_with": ["solid FeSi₂ from the Materials Project"]}, "unpaired_electrons": {"+1": null, "0": null, "-1": 5}, "capture_of_a_carrier": {"check_of_the_relaxation_energy": {"method": "r²SCAN in VASP, on its own structures, corrected for each cell's size", "in_the_first_supercell_at_one_k_point_eV": 0.1, "in_128_atoms_with_four_k_points_eV": 0.04, "note": "With those four the defect's level is a partly filled band, which can hide a real Jahn–Teller distortion, so that cell's value may itself be too low."}, "doubt": "In r²SCAN a larger supercell with four k-points makes the relaxation energy 60% lower. With those four the defect's level is a partly filled band, which can hide a real Jahn–Teller distortion, so that cell's value may itself be too low. Neither cell's value is known to be right. This capture's own is the first cell's, so it and the distance, Huang–Rhys factor, barrier and emission that go with it can't be trusted. The zero-phonon line doesn't depend on it.", "charge_before": -1, "captures": "hole", "zero_phonon_line_eV": 0.71, "relaxation_energy_eV": 0.1, "mean_phonon_energy_meV": 46, "huang_rhys_factor": null, "classical_barrier_to_nonradiative_capture_eV": null, "emission_peak_if_radiative_eV": null, "emission_width_at_300_K_eV": null}, "further_charges_may_be_stable": true}, "bader_charges": {"method": "Bader's partition of r²SCAN's density in our DFT code, on VASP's structures and spins, in units of e. They are usually much smaller than formal charges.", "doubt": "For this defect, or for many in silicon, our DFT code warned of the partition, or left some electrons in basins without a nucleus. So all these charges may be far off.", "by_the_cell's_charge": {"+1": {"guest": 0.16, "atom_that_it_replaces": 0.0, "nearest_neighbours": [{"element": "Si", "count": 4, "mean_charge": -0.08, "in_the_perfect_crystal": 0.0}]}, "0": {"guest": 0.17, "atom_that_it_replaces": 0.0, "nearest_neighbours": [{"element": "Si", "count": 4, "mean_charge": -0.01, "in_the_perfect_crystal": 0.0}]}, "−1": {"guest": 0.23, "atom_that_it_replaces": 0.0, "nearest_neighbours": [{"element": "Si", "count": 4, "mean_charge": 0.08, "in_the_perfect_crystal": 0.0}]}}}, "second_code": {"method": "Our DFT code repeated the stable states in r²SCAN as single points on VASP's structures and spins, with its own PAW files and its own energies of the elements. It then searched each for a lower electronic state, with the spin free and the atoms held. The structures, the band edges, any change in a larger supercell and any hydrogen-like estimate are taken from the first calculation, so those aren't checked.", "levels_above_valence_band": {"(+1/0)": {"VASP_eV": 0.3, "dft_eV": 0.29, "difference_as_percent_of_the_gap": -0.6}, "(0/−1)": {"VASP_eV": 0.71, "dft_eV": 0.71, "difference_as_percent_of_the_gap": -0.6}}, "formation_energy_from_the_elements_in_mid_gap": {"VASP_eV": 2.6, "dft_eV": 2.59, "difference_as_percent": -0.4}, "search_by_charge": {"+1": "It found no state more than 0.05 eV lower.", "0": "It found no state more than 0.05 eV lower.", "−1": "It found no state more than 0.05 eV lower."}}}, "HSE06": {"method": {"name": "HSE06 supercell at one k-point, with the atoms relaxed from where r²SCAN left them after a search in PBEsol, and also from where the other hybrid did, and from the structures that were supplied afterwards, and corrected for its size, with r²SCAN's changes of energy in a larger supercell of 128 atoms at four k-points", "program": "Our DFT code, after the semilocal runs in VASP 6.6.1, with our own scripts for the search, the relaxations and the size correction", "known_error": "As it's run here, against 45 measured levels of 3d metals on a site (19 in Si or Ge), this method was 0.18 eV off on average, or 16% of the gap (101% at worst), where guessing mid-gap is 24% off. Any that it didn't find in the gap (7) count as at its edge. That missed our pass mark, since it often mistook the change from one guest to another. As it's run here, 30 levels of 3d metals were 0.18 eV from measured ones on average, or 21% of their mean depth. Any that it didn't find in the gap (5) count as at its edge. The tests of the method as it's run here weren't blind: the calculation, and our rules for which values count, were refined after results on those cases had been seen, though nothing was fitted to them."}, "values": {"host_band_gap_eV": 1.14, "stable_charges": [1, 0, -1], "transition_levels": [{"charges": "+1/0", "above_valence_band_eV": 0.14, "below_conduction_band_eV": 1.0}, {"charges": "0/-1", "above_valence_band_eV": 0.5, "below_conduction_band_eV": 0.64}], "capture_of_a_carrier": {"check_of_the_relaxation_energy": {"method": "r²SCAN in VASP, on its own structures, corrected for each cell's size", "in_the_first_supercell_at_one_k_point_eV": 0.11, "in_128_atoms_with_four_k_points_eV": 0.05, "note": "With those four the defect's level is a partly filled band, which can hide a real Jahn–Teller distortion, so that cell's value may itself be too low."}, "doubt": "In r²SCAN a larger supercell with four k-points makes the relaxation energy 55% lower. With those four the defect's level is a partly filled band, which can hide a real Jahn–Teller distortion, so that cell's value may itself be too low. Neither cell's value is known to be right. This capture's own is the first cell's, so it and the distance, Huang–Rhys factor, barrier and emission that go with it can't be trusted. The zero-phonon line doesn't depend on it.", "charge_before": 0, "captures": "electron", "zero_phonon_line_eV": 0.64, "relaxation_energy_eV": 0.12, "mean_phonon_energy_meV": 45, "huang_rhys_factor": null, "classical_barrier_to_nonradiative_capture_eV": null, "emission_peak_if_radiative_eV": null, "emission_width_at_300_K_eV": null}}}, "DD-RSH-CAM": {"method": {"name": "DD-RSH-CAM supercell at one k-point, with the atoms relaxed from where r²SCAN left them after a search in PBEsol, and from the structures that were supplied afterwards, and corrected for its size, with r²SCAN's changes of energy in a larger supercell of 128 atoms at four k-points", "program": "Our DFT code, after the semilocal runs in VASP 6.6.1, with our own scripts for the search, the relaxations and the size correction", "known_error": "As it's run here, against 42 measured levels of 3d metals on a site (19 in Si or Ge), this method was 0.23 eV off on average, or 19% of the gap (89% at worst), where guessing mid-gap is 24% off. Any that it didn't find in the gap (7) count as at its edge. That missed our pass mark, since it often mistook the change from one guest to another. It gave no value for 3 more. As it's run here, 27 levels of 3d metals were 0.44 eV from measured ones on average, or 51% of their mean depth. We count that as a miss. Any that it didn't find in the gap (7) count as at its edge. It gave no value for 3 more, which may be the harder ones. The tests of the method as it's run here weren't blind: the calculation, and our rules for which values count, were refined after results on those cases had been seen, though nothing was fitted to them."}, "values": {"host_band_gap_eV": 1.09, "stable_charges": [1, 0, -1], "transition_levels": [{"charges": "+1/0", "above_valence_band_eV": 0.13, "below_conduction_band_eV": 0.96}, {"charges": "0/-1", "above_valence_band_eV": 0.43, "below_conduction_band_eV": 0.66}], "capture_of_a_carrier": {"check_of_the_relaxation_energy": {"method": "r²SCAN in VASP, on its own structures, corrected for each cell's size", "in_the_first_supercell_at_one_k_point_eV": 0.11, "in_128_atoms_with_four_k_points_eV": 0.05, "note": "With those four the defect's level is a partly filled band, which can hide a real Jahn–Teller distortion, so that cell's value may itself be too low."}, "doubt": "In r²SCAN a larger supercell with four k-points makes the relaxation energy 55% lower. With those four the defect's level is a partly filled band, which can hide a real Jahn–Teller distortion, so that cell's value may itself be too low. Neither cell's value is known to be right. This capture's own is the first cell's, so it and the distance, Huang–Rhys factor, barrier and emission that go with it can't be trusted. The zero-phonon line doesn't depend on it.", "charge_before": 0, "captures": "electron", "zero_phonon_line_eV": 0.66, "relaxation_energy_eV": 0.11, "mean_phonon_energy_meV": 45, "huang_rhys_factor": null, "classical_barrier_to_nonradiative_capture_eV": null, "emission_peak_if_radiative_eV": null, "emission_width_at_300_K_eV": null}}}}, "agreement": "The functionals r²SCAN, HSE06 and DD-RSH-CAM agree that this defect can turn positive (a donor level) or negative (an acceptor level), and that it is stable at a charge of +1, 0 and −1. A level counts here however deep it is, and needn't dope the crystal. Further charges may be stable in r²SCAN. Of the levels that can be compared, (0/−1) differs most: r²SCAN, HSE06 and DD-RSH-CAM put it 62%, 44% and 39% of the way up their gaps, and differ by 23% of the gap. These results aren't independent: they share the structures that were supplied, the hybrids otherwise start from r²SCAN's structures and spins, or from each other's, and try no other charge, and r²SCAN takes HSE06's band edges.", "formation_energy_from_the_elements_in_mid_gap": {"about": "The guest comes from its element at 0 K, and any atom that it replaces returns to its own, so no compound limits their chemical potentials. The Fermi level is in the middle of HSE06's gap, and each method has its own lowest charge there. The elements have r²SCAN's structures and magnetic orders in each method, but for weak moments and moves worth under 0.05 eV, and any change that r²SCAN found in a larger supercell is added in each. Unless it's noted otherwise, the r²SCAN and rev-vdW-DF2 values are VASP's, shifted by our DFT code's difference from it on single points in r²SCAN. The HSE06 value comes from the same code and supercells as its levels, with no dispersion forces. The rev-vdW-DF2 value comes from single points in VASP on r²SCAN's structures and spins, at each charge within 0.5 eV of the lowest in r²SCAN. HSE06's and rev-vdW-DF2's formation energies haven't been checked against measurements. The charge in mid-gap is 0 in r²SCAN, −1 in HSE06, 0 in rev-vdW-DF2. HSE06's value rests on elemental Fe, and a hybrid is poorly suited to a magnetic metal.", "r²SCAN": {"program": "VASP, shifted towards our DFT code", "charge": 0, "energy_eV": 2.59}, "HSE06": {"program": "our DFT code", "charge": -1, "energy_eV": 2.49, "by_charge_with_fermi_level_at_valence_band_top_eV": {"+1": 2.42, "0": 2.56, "−1": 3.06}}, "rev-vdW-DF2": {"program": "VASP, shifted towards our DFT code", "charge": 0, "energy_eV": 2.69}, "agreement": {"on_the_sign": "they agree", "spread_eV": 0.2, "spread_as_percent_of_the_mean_size": 8}}, "explaining_quantities": {"about": "These are for the first supercell, and the charges that came out stable, except those whose energy is only an estimate. Each functional relaxes from the last one's structure, and stops once it's predicted to gain under 8 meV more (16 in r²SCAN, after its first step), so distances may be a few hundredths of an Å off its own minimum, or still the last one's. One k-point can split bonds that should be equal, by as much as 6% for a soft centre in a narrow gap, and so a splitting of that size doesn't show a real distortion. A guest's move off its site may be false too. Orbitals are Kohn–Sham ones at the supercell's one k-point, which misses the band edges, and count from that functional's own valence-band top with no correction for the cell's charge, so they aren't transition levels. The nearest atoms needn't all be bonded.", "host_band_edges_on_r²SCAN's_structure_with_the_mean_potentials_aligned": {"r²SCAN": {"valence_band_top_eV": 0.0, "conduction_band_bottom_eV": 0.79}, "HSE06": {"valence_band_top_eV": -0.26, "conduction_band_bottom_eV": 0.88}}, "host_static_permittivity_in_r²SCAN_principal_values": [11.7, 11.7, 11.7], "r²SCAN": {"moments_and_shares": "within VASP's atomic spheres", "nearest_atoms_of_the_replaced_atom_Å": {"Si": [2.35, 2.35, 2.36, 2.36]}, "by_charge": {"+1": {"is_settled": false, "nearest_atoms_Å": {"Si": [2.38, 2.39, 2.42, 2.42]}, "guest_off_its_site_Å": 0.01, "largest_move_of_a_host_atom_Å": 0.08, "the_cell's_moment_μB": 3, "moment_on_the_guest_μB": 2.91, "highest_filled_orbital": {"eV": -0.33, "percent_on_the_guest": 14}, "lowest_empty_orbital": {"eV": 0.21, "percent_on_the_guest": 31}}, "0": {"is_settled": false, "nearest_atoms_Å": {"Si": [2.36, 2.36, 2.38, 2.38]}, "guest_off_its_site_Å": 0.03, "largest_move_of_a_host_atom_Å": 0.08, "the_cell's_moment_μB": 4, "moment_on_the_guest_μB": 3.1, "highest_filled_orbital": {"eV": 0.04, "percent_on_the_guest": 30}, "lowest_empty_orbital": {"eV": 0.62, "percent_on_the_guest": 28}}, "-1": {"nearest_atoms_Å": {"Si": [2.36, 2.36, 2.36, 2.36]}, "guest_off_its_site_Å": 0.05, "largest_move_of_a_host_atom_Å": 0.05, "the_cell's_moment_μB": 5, "moment_on_the_guest_μB": 3.31, "highest_filled_orbital": {"eV": 0.46, "percent_on_the_guest": 26}, "lowest_empty_orbital": {"eV": 0.91, "percent_on_the_guest": 79}}}}, "HSE06": {"moments_and_shares": "Hirshfeld's and Voronoi's, in our DFT code", "nearest_atoms_of_the_replaced_atom_Å": {"Si": [2.35, 2.35, 2.36, 2.36]}, "by_charge": {"+1": {"nearest_atoms_Å": {"Si": [2.4, 2.42, 2.45, 2.45]}, "guest_off_its_site_Å": 0.02, "largest_move_of_a_host_atom_Å": 0.11, "the_cell's_moment_μB": 3, "moment_on_the_guest_μB": 3.24, "highest_filled_orbital": {"eV": -0.4, "percent_on_the_guest": 6}, "lowest_empty_orbital": {"eV": 0.51, "percent_on_the_guest": 17}}, "0": {"nearest_atoms_Å": {"Si": [2.38, 2.38, 2.41, 2.41]}, "guest_off_its_site_Å": 0.04, "largest_move_of_a_host_atom_Å": 0.1, "the_cell's_moment_μB": 4, "moment_on_the_guest_μB": 3.47, "highest_filled_orbital": {"eV": -0.05, "percent_on_the_guest": 16}, "lowest_empty_orbital": {"eV": 0.86, "percent_on_the_guest": 15}}, "-1": {"nearest_atoms_Å": {"Si": [2.38, 2.38, 2.38, 2.38]}, "guest_off_its_site_Å": 0.05, "largest_move_of_a_host_atom_Å": 0.05, "the_cell's_moment_μB": 5, "moment_on_the_guest_μB": 3.7, "highest_filled_orbital": {"eV": 0.34, "percent_on_the_guest": 13}, "lowest_empty_orbital": {"eV": 1.58, "percent_on_the_guest": 30}}}}, "DD-RSH-CAM": {"moments_and_shares": "Hirshfeld's and Voronoi's, in our DFT code", "nearest_atoms_of_the_replaced_atom_Å": {"Si": [2.35, 2.35, 2.36, 2.36]}, "by_charge": {"+1": {"nearest_atoms_Å": {"Si": [2.45, 2.48, 2.53, 2.53]}, "guest_off_its_site_Å": 0.04, "largest_move_of_a_host_atom_Å": 0.19, "the_cell's_moment_μB": 3, "moment_on_the_guest_μB": 3.71, "highest_filled_orbital": {"eV": -0.41, "percent_on_the_guest": 13}, "lowest_empty_orbital": {"eV": 0.48, "percent_on_the_guest": 15}}, "0": {"nearest_atoms_Å": {"Si": [2.42, 2.42, 2.46, 2.46]}, "guest_off_its_site_Å": 0.04, "largest_move_of_a_host_atom_Å": 0.15, "the_cell's_moment_μB": 4, "moment_on_the_guest_μB": 3.97, "highest_filled_orbital": {"eV": -0.07, "percent_on_the_guest": 15}, "lowest_empty_orbital": {"eV": 0.77, "percent_on_the_guest": 12}}, "-1": {"nearest_atoms_Å": {"Si": [2.41, 2.41, 2.42, 2.43]}, "guest_off_its_site_Å": 0.06, "largest_move_of_a_host_atom_Å": 0.09, "the_cell's_moment_μB": 5, "moment_on_the_guest_μB": 4.14, "highest_filled_orbital": {"eV": 0.26, "percent_on_the_guest": 11}, "lowest_empty_orbital": {"eV": 1.53, "percent_on_the_guest": 3}}}}}, "structure": {"host": {"relaxed_in": "r²SCAN", "relaxed_by": "our DFT code", "origin_choice": 2, "cell": {"a": 5.444}, "sites": [["Si", "8a", 0.125, 0.125, 0.125]], "starting_structure": "a measured one from the Crystallography Open Database"}, "defect_in_r²SCAN": {"supercell_vectors_Å": [[8.167, -8.167, 0.0], [8.167, 0.0, 8.167], [0.0, -8.167, 8.167]], "the_16_nearest_atoms_from_the_guest_by_charge_Å": {"+1, not settled": [["Si", 1.4, 1.39, -1.33], ["Si", -1.41, -1.41, -1.32], ["Si", -1.42, 1.4, 1.38], ["Si", 1.4, -1.42, 1.37], ["Si", 0.03, 2.73, 2.69], ["Si", 0.01, -2.71, -2.71], ["Si", -2.71, 0.01, -2.71], ["Si", 2.73, 0.02, 2.7], ["Si", 0.01, 2.71, -2.72], ["Si", 2.72, 0.01, -2.72], ["Si", -0.02, -2.74, 2.71], ["Si", -2.74, -0.02, 2.71], ["Si", -2.73, 2.73, -0.07], ["Si", 2.73, -2.73, -0.07], ["Si", 2.75, 2.74, -0.01], ["Si", -2.75, -2.75, 0.0]], "0, not settled": [["Si", -1.35, -1.34, -1.4], ["Si", 1.35, 1.35, -1.39], ["Si", 1.37, -1.34, 1.4], ["Si", -1.35, 1.37, 1.4], ["Si", 2.71, -2.69, -0.05], ["Si", -2.69, 2.71, -0.05], ["Si", -2.71, -2.71, -0.06], ["Si", -0.01, -2.72, 2.71], ["Si", -2.73, -0.01, 2.71], ["Si", 2.72, 2.72, -0.06], ["Si", 0.03, 2.74, 2.71], ["Si", 2.74, 0.03, 2.71], ["Si", 0.01, -2.71, -2.76], ["Si", -2.71, 0.0, -2.76], ["Si", 0.01, 2.72, -2.76], ["Si", 2.72, 0.01, -2.76]], "-1": [["Si", 1.34, 1.34, -1.4], ["Si", -1.38, 1.39, 1.32], ["Si", -1.34, -1.34, -1.41], ["Si", 1.39, -1.38, 1.32], ["Si", 0.02, -2.71, 2.67], ["Si", -2.71, 0.02, 2.67], ["Si", 2.73, -0.01, 2.67], ["Si", -0.01, 2.73, 2.67], ["Si", -2.7, -2.7, -0.08], ["Si", 2.71, 2.71, -0.09], ["Si", 2.73, -2.72, -0.05], ["Si", -2.72, 2.73, -0.05], ["Si", -2.71, -0.01, -2.76], ["Si", -0.01, -2.71, -2.76], ["Si", 2.71, 0.03, -2.76], ["Si", 0.02, 2.71, -2.76]]}}}, "notes": {"on all the methods": ["Charges from +2 to −4 were calculated, in a supercell of 54 atoms whose images lie 11.5 Å apart. There, at one mean-value k-point, away from Γ, VASP relaxed 52 defect structures with PBEsol, and then, with r²SCAN, the best at each charge that the defect held. A relaxation stops, often at its first step in the second functional, once it is predicted to gain under 4 meV more in the first or 8 meV in the second (16 after its first step), and that gain is counted. One that runs out of steps may have up to 50 meV left. The size correction (after Kumagai and Oba) uses a static permittivity of 11.7. Of the structures in PBEsol, 16 began from random distortions, at charges of +1, 0, −1 and −2. Where PBEsol left other forms near the best there, the lowest few were relaxed in r²SCAN too. That stage found no clearly lower state that is counted. After all that, one more structure was supplied, since other runs of ours suggested a lower state or a further stable charge. At −1 there was one from a separate search of ours for the same defect, in r²SCAN and HSE06, whose moves of the atoms were copied from a wider supercell. At the end the best structure was also tried with the net moment that a hybrid had found in a first pass: 3 μB at −1 and 4 μB at −2. Each was relaxed in r²SCAN in the first supercell and, if it was sound there, in the larger one, which decides. That lowered r²SCAN's own state by 0.08 eV at −1 and 0.05 eV at −2. No such find was supplied at other charges, whose changes in the larger supercell stay as they were.", "Only the nearest neighbours are listed, so longer bonds may be left out.", "Every value leaves out spin–orbit coupling, which in r²SCAN narrows the host's gap by 0.02 eV (2%).", "The host was relaxed with its symmetry kept. On a coarser k-mesh that both codes took, VASP's gap with the supercell's PAW files differs from our DFT code's in HSE06 by +0.010 eV (+0.9%), and in DD-RSH-CAM by +0.034 eV (+3.1%).", "DD-RSH-CAM's share of exact exchange comes from the electronic permittivity in r²SCAN, and wasn't made self-consistent. Fitted to the screening in the random-phase approximation on r²SCAN's bands, its inverse range is 1.23 Å⁻¹.", "The search can still miss a lower structure. In 91 settled defects of a random sample, twelve further random starting structures at each charge that they held lowered the least energy at some Fermi level by over 0.1 eV in 11, in r²SCAN's first supercell. The median of those falls was 0.4 eV (17% of the gap), and the largest 1.9 eV. Counting unstable charges too, 27 of 424 states fell by over 0.1 eV. This record's values include no such further random structures.", "To scale any error here, 0.1 eV is 8.8% of this crystal's gap in HSE06. The tests and other runs of ours that the methods' notes cite mostly used earlier builds of the programs."], "on r²SCAN": ["At a charge of −3, HSE06's search found another spin lower, by up to 0.46 eV. That may not have been run or counted in r²SCAN, so its energy there may be too high, and a level wrong or missing.", "Aligned by the mean electrostatic potential, HSE06's valence-band top lies 0.26 eV below r²SCAN's, and its conduction-band bottom 0.09 eV above r²SCAN's, whose gap is 0.79 eV with the supercell's settings. Unless it is said below, a deep level stays put while those edges move, so its depth changes by that edge's shift.", "With r²SCAN, VASP also relaxed the states that are stable or nearly so in a larger supercell, of 128 atoms whose images lie 15.4 Å apart, and corrected them likewise. That changed their energies by +0.13 eV at +1, +0.18 eV at 0, −0.02 eV at −1 and −0.05 eV at −2. In that cell they and the perfect crystal were last relaxed with four k-points in place of one, which by itself changed their energies by up to 0.13 eV. The results include those changes, while the structures and the relaxation that follows a capture are the first cell's. Any other charge takes the change of the nearest one that was repeated. Counting from the valence-band top, the first cell alone gave (+1/0) at 0.25 eV; (0/−1) at 0.92 eV. A still larger cell might move (0/−1) and the formation energy by up to as much again, either way.", "At a charge of −1, with five unpaired electrons and 87% of the atoms' spin on one Fe, it has 4 Si at 2.36 Å, where Si had 4 Si at 2.36 Å. At a charge of 0, with four unpaired electrons and 90% of the atoms' spin on one Fe, it has 4 Si at 2.37 Å, where Si had 4 Si at 2.36 Å. At a charge of +1, with three unpaired electrons and 92% of the atoms' spin on one Fe, it has 4 Si at 2.38 to 2.42 Å, where Si had 4 Si at 2.36 Å.", "At a charge of −1 the defect can capture a hole from the valence-band top, which frees 0.71 eV. The atoms then move, by 1.0 amu^½ Å in mass-weighted distance, and give 0.10 eV to phonons. By the forces that set off that motion, the phonons' mean energy is 46 meV. Any error in HSE06's gap passes into these energies. This isn't the light of a transition within Fe's own d or f shells, which wasn't calculated. In our tests of an earlier version of this method in GaN, emission peaks were 0.15 to 0.9 eV too low, or 4 to 26% of its gap. In r²SCAN a larger supercell with four k-points makes the relaxation energy 60% lower. With those four the defect's level is a partly filled band, which can hide a real Jahn–Teller distortion, so that cell's value may itself be too low. Neither cell's value is known to be right. This capture's own is the first cell's, so it and the distance, Huang–Rhys factor, barrier and emission that go with it can't be trusted. The zero-phonon line doesn't depend on it.", "Where Fe has a partly filled d or f shell, its levels are less sure, since r²SCAN misplaces such a shell. The spin isn't settled, since in the first supercell, with no unpaired electrons the charge of 0 lies only about 0.06 eV higher than with four. At a charge of +1 a state with one unpaired electron lay lowest in PBEsol, but had some of its charge in a band. So the one that was kept, with three unpaired electrons, may be an excited state, and that charge more stable than it seems.", "With the Fermi level at the valence-band top, the formation energy is 7.67 eV at a charge of −3 and 10.32 eV at −4. By these runs those charges are never stable, and in a larger cell the defect may not keep them.", "The chemical potentials rest on energies at 0 K in r²SCAN, by our DFT code, of the elements, the host and any competing phases, each relaxed within its symmetry and searched for lower magnetic states in small cells. Those phases were picked from lists of known and predicted crystals by earlier calculations and learned potentials' estimates, so one may have been missed. Unmeasured cells that seem to be only the host with a little of the guest weren't counted."], "on HSE06": ["Our DFT code then relaxed the perfect cell and 15 of the defect's structures in HSE06, on the same lattice. The perfect cell's atoms hardly moved. The valence-band top is the perfect cell's highest level, moved by HSE06's step from its k-point to the true top, and the gap of 1.1 eV is HSE06's by our DFT code.", "At each structure's end our DFT code searched for a lower electronic state, with the net spin free. The atoms were held in that search, so it can miss a state that is lower only once they have moved. At a charge of −2 the state that counts is that search's, with four unpaired electrons, and lies 0.23 eV below the state with two unpaired electrons from which the search began, which is part of its gain on relaxing. At a charge of −3 the state that counts is that search's, with three unpaired electrons, and lies 0.46 eV below the state with one unpaired electron from which the search began, which is part of its gain on relaxing.", "At a charge of −1 the defect was also relaxed from the structure and spin that it has in DD-RSH-CAM, which gave no clearly lower state that it holds tightly. Last, this hybrid relaxed the defect straight from each supplied structure. At −1 that gave the state that counts, whose gain on relaxing is from there.", "With r²SCAN, VASP also relaxed the states that are stable or nearly so in a larger supercell, of 128 atoms whose images lie 15.4 Å apart, and corrected them likewise. That changed their energies by +0.13 eV at +1, +0.18 eV at 0, −0.02 eV at −1 and −0.05 eV at −2. In that cell they and the perfect crystal were last relaxed with four k-points in place of one, which by itself changed their energies by up to 0.13 eV. HSE06 wasn't run in that cell, and its energies at those charges are given the same changes. A still larger cell might move a level by up to as much again, either way. Any other charge takes the change of the nearest one that was repeated.", "As the Fermi level rises through the gap, the defect's charge goes from +1 to 0, then −1. (+1/0) lies 0.14 eV above the valence-band top and 1.00 eV below the conduction-band bottom. (0/−1) lies 0.50 eV above the valence-band top and 0.64 eV below the conduction-band bottom.", "Counting from the valence-band top, the study from r²SCAN's energies, in the same gap, has (+1/0) at 0.30 eV; (0/−1) at 0.71 eV.", "At a charge of −1, with five unpaired electrons and 74% of the atoms' spin on one Fe, it has 4 Si at 2.38 Å, where Si had 4 Si at 2.36 Å. At a charge of 0, with four unpaired electrons and 83% of the atoms' spin on one Fe, it has 4 Si at 2.38 to 2.41 Å, where Si had 4 Si at 2.36 Å. At a charge of +1, with three unpaired electrons and 87% of the atoms' spin on one Fe, it has 4 Si at 2.40 to 2.45 Å, where Si had 4 Si at 2.36 Å.", "In HSE06 some of the charge is in a band at a charge of −4, so that state is left out.", "The defect's own relaxation in HSE06 gained 0.02 eV at +1, 0.02 eV at 0, 0.01 eV at −1, 0.29 eV at −2 and 0.53 eV at −3.", "At a charge of 0 the defect can capture an electron from the conduction-band bottom, which frees 0.64 eV. The atoms then move, by 1.0 amu^½ Å in mass-weighted distance, and give 0.12 eV to phonons. By the forces that set off that motion, the phonons' mean energy is 45 meV. Any error in HSE06's gap passes into these energies. This isn't the light of a transition within Fe's own d or f shells, which wasn't calculated. This hybrid's light, as it's calculated here, wasn't checked against measurement. In r²SCAN a larger supercell with four k-points makes the relaxation energy 55% lower. With those four the defect's level is a partly filled band, which can hide a real Jahn–Teller distortion, so that cell's value may itself be too low. Neither cell's value is known to be right. This capture's own is the first cell's, so it and the distance, Huang–Rhys factor, barrier and emission that go with it can't be trusted. The zero-phonon line doesn't depend on it.", "Where Fe has a partly filled d or f shell, its levels are less sure, since its starting structures and spins come mostly from semilocal functionals, and a hybrid too can misplace such a shell."], "on DD-RSH-CAM": ["Our DFT code then relaxed the perfect cell and 14 of the defect's structures in DD-RSH-CAM, on the same lattice. The perfect cell's atoms hardly moved. The valence-band top is the perfect cell's highest level, moved by DD-RSH-CAM's step from its k-point to the true top, and the gap of 1.1 eV is DD-RSH-CAM's by our DFT code. DD-RSH-CAM's share of exact exchange falls from 100% at short range to 8% at long range, which is the inverse of the crystal's electronic permittivity, and is half way between at 0.4 Å.", "At each structure's end our DFT code searched for a lower electronic state, with the net spin free. The atoms were held in that search, so it can miss a state that is lower only once they have moved. At a charge of −2 the state that counts is that search's, with four unpaired electrons, and lies 0.52 eV below the state with two unpaired electrons from which the search began, which is part of its gain on relaxing.", "Last, this hybrid relaxed the defect straight from each supplied structure. At −1 that gave no clearly lower state that is counted.", "With r²SCAN, VASP also relaxed the states that are stable or nearly so in a larger supercell, of 128 atoms whose images lie 15.4 Å apart, and corrected them likewise. That changed their energies by +0.13 eV at +1, +0.18 eV at 0, −0.02 eV at −1 and −0.05 eV at −2. In that cell they and the perfect crystal were last relaxed with four k-points in place of one, which by itself changed their energies by up to 0.13 eV. DD-RSH-CAM wasn't run in that cell, and its energies at those charges are given the same changes. A still larger cell might move a level by up to as much again, either way. Any other charge takes the change of the nearest one that was repeated.", "As the Fermi level rises through the gap, the defect's charge goes from +1 to 0, then −1. (+1/0) lies 0.13 eV above the valence-band top and 0.96 eV below the conduction-band bottom. (0/−1) lies 0.43 eV above the valence-band top and 0.66 eV below the conduction-band bottom.", "Counting from the valence-band top, the study from r²SCAN's energies, in HSE06's gap of 1.1 eV, has (+1/0) at 0.30 eV; (0/−1) at 0.71 eV. That puts (+1/0) 0.84 eV and (0/−1) 0.43 eV below HSE06's conduction-band bottom.", "At a charge of −1, with five unpaired electrons and 83% of the atoms' spin on one Fe, it has 4 Si at 2.42 Å, where Si had 4 Si at 2.36 Å. At a charge of 0, with four unpaired electrons and 91% of the atoms' spin on one Fe, it has 4 Si at 2.42 to 2.46 Å, where Si had 4 Si at 2.36 Å. At a charge of +1, with three unpaired electrons and 83% of the atoms' spin on one Fe, it has 4 Si at 2.45 to 2.53 Å, where Si had 4 Si at 2.36 Å.", "In DD-RSH-CAM some of the charge is in a band at a charge of −3 and −4, so those are left out.", "The defect's own relaxation in DD-RSH-CAM gained 0.14 eV at +1, 0.11 eV at 0, 0.09 eV at −1 and 1.19 eV at −2.", "At a charge of 0 the defect can capture an electron from the conduction-band bottom, which frees 0.66 eV. The atoms then move, by 0.9 amu^½ Å in mass-weighted distance, and give 0.11 eV to phonons. By the forces that set off that motion, the phonons' mean energy is 45 meV. Any error in DD-RSH-CAM's gap passes into these energies. This isn't the light of a transition within Fe's own d or f shells, which wasn't calculated. This hybrid's light, as it's calculated here, wasn't checked against measurement. In r²SCAN a larger supercell with four k-points makes the relaxation energy 55% lower. With those four the defect's level is a partly filled band, which can hide a real Jahn–Teller distortion, so that cell's value may itself be too low. Neither cell's value is known to be right. This capture's own is the first cell's, so it and the distance, Huang–Rhys factor, barrier and emission that go with it can't be trusted. The zero-phonon line doesn't depend on it.", "Where Fe has a partly filled d or f shell, its levels are less sure, since its starting structures and spins come mostly from semilocal functionals, and a hybrid too can misplace such a shell."]}, "run_times": ["HSE06 single point, with a search for lower states, in our DFT code (54 atoms): 12 s on one H100.", "HSE06 relaxation, with a search for lower states, in our DFT code, 9 runs (54 atoms): 15 to 43 s each on one H200.", "HSE06 band edges of the host in our DFT code (2 atoms): 5 s on 16 vCPUs (AMD EPYC).", "HSE06 relaxation, with a search for lower states, in our DFT code, 3 runs (54 atoms): 372 to 2,278 s each on 8 vCPUs (AMD EPYC, Intel Xeon).", "HSE06 relaxation, with a search for lower states, in our DFT code, 4 runs (54 atoms): 39 to 50 s each on one H100.", "DD-RSH-CAM single point, with a search for lower states, in our DFT code (54 atoms): 20 s on one H100.", "DD-RSH-CAM relaxation, with a search for lower states, in our DFT code, 9 runs (54 atoms): 17 to 87 s each on one H200.", "DD-RSH-CAM band edges of the host in our DFT code (2 atoms): 6 s on 16 vCPUs (AMD EPYC).", "DD-RSH-CAM relaxation, with a search for lower states, in our DFT code, 3 runs (54 atoms): 1,285 to 6,225 s each on 8 vCPUs (AMD EPYC, Intel Xeon).", "DD-RSH-CAM relaxation, with a search for lower states, in our DFT code, 3 runs (54 atoms): 43 to 108 s each on one H100.", "HSE06 single point, with a search for lower states, in our DFT code (54 atoms): 417 s on 8 vCPUs (Intel Xeon).", "DD-RSH-CAM single point, with a search for lower states, in our DFT code (54 atoms): 967 s on 8 vCPUs (Intel Xeon).", "HSE06 single point of a reference in our DFT code, 2 runs (1 to 2 atoms): 7 to 43 s each on 8 vCPUs (AMD EPYC).", "r²SCAN single point, with a search for lower states, in our DFT code, 4 runs (54 atoms): 51 to 544 s each on 8 vCPUs (AMD EPYC, Intel Xeon).", "r²SCAN single point of a reference in our DFT code, 2 runs (1 to 2 atoms): 3 to 4 s each on 8 vCPUs (AMD EPYC)."]}